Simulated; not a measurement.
{"formula": "CeV2O5", "space_group": "Cmcm", "property": "altermagnetism and spin splitting", "method": {"name": "r²SCAN+U (U = 1 eV on Ce and 1 eV on V)", "program": "dft", "known_error": "Its classing of a given order agreed with a second analysis for all 137 antiferromagnets in our tests, so it is as sure as the calculated order and structure."}, "notes": ["These values belong to the calculated collinear order, which may well not be the real one, and another order would have others.", "The remaining notes are on the crystal's structure and ground state.", "In our tests on oxides, the gap in r²SCAN with a U missed measured ones by 0.5 eV on average, and was about as often too wide as too narrow.", "r²SCAN+U can choose the wrong magnetic order, or give one to a crystal that really has none."], "caution": "The crystal's structure or ground state is in some doubt; see the notes after the results.", "values": {"is_altermagnet": false, "largest_spin_moment_within_a_sphere_μB": 1.16, "best_other_order_less_best_altermagnet_meV_per_magnetic_atom": -55}, "structure": {"cell": {"a": 4.077, "b": 9.523, "c": 9.49}, "sites": [["Ce", "4c", 0, 0.0411, 0.25], ["V", "8f", 0, 0.3478, 0.0509], ["O", "4c", 0, 0.3002, 0.25], ["O", "8f", 0, 0.1623, 0.5318], ["O", "8f", 0, 0.4506, 0.618]], "relaxed_in": "r²SCAN+U (U = 1 eV on Ce and 1 eV on V)", "starting_structure": "a calculated one from the Alexandria database"}, "ground_state": {"method": "r²SCAN+U", "program": "dft", "energy_above_hull_meV_per_atom": 68, "magnetic_order": "antiferromagnetic", "kind_of_order_is_decided_in_this_method": false}, "notes_on_the_results": {"notes": ["In the calculated order, V spins are opposed in half of the V–V pairs at 2.93 Å and in none at 3.06 Å. In the calculated order, Ce spins are opposed in all of the Ce–Ce pairs at 4.08 Å and in all at 4.81 Å. The real crystal's pattern can be another.", "It isn't an altermagnet, since a translation takes one spin's atoms to the other's, which makes the two spins' bands the same at every k-point. Of the orders that were searched, the best altermagnet lies 55 meV per Ce or V atom higher. That compares the best order of each sort on the structure and k-points of the search's rougher runs, and so leaves out what each gains by relaxing.", "The remaining notes are on the crystal's structure and ground state.", "The magnetic order is undecided, since the lowest states are too close to rank with confidence.", "An order of the f orbitals strains the crystal by up to 0.3% and shifts atoms by up to 0.03 Å, which is averaged out in the structure that is given."]}}